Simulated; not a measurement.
{"formula": "C8H7NdO9", "space_group": "P-1", "property": "relaxed structure and formation energy", "method": {"name": "r²SCAN+rVV10", "program": "our DFT code", "known_error": "On molecular and organic crystals with hydrogen in our tests, none with a Hubbard U, it put 14 formation energies 0.1 eV per atom below their measured enthalpies, and made volumes 5% too small, on average. Its competing phases and elements may have used any of our builds. Put on one zero, their energies agreed within 0.13 meV per atom in nine of ten, but about one magnetic run in fifty ended in another state."}, "notes": ["The hull is built from a list of measured and predicted phases of these elements, in the same method. Most of those were relaxed by a learned potential and then loosely by DFT, which in a few left the potential's cell as it was.", "The formation energy leaves out zero-point energy, which matters with so much hydrogen.", "An organic compound can lie far above the hull and still keep, since its bonds change only over high barriers.", "The groups are judged by their atoms' distances, and leave out bonds to metals.", "A label such as H1 counts that element's sites, in the structure's order.", "The formation energy is relative to double hcp Nd, H₂ molecules, graphite and O₂ molecules.", "Our list of phases has no other structure of this formula, so none was compared.", "Nd is calculated as trivalent, with its 4f electrons held in the core, so their moment and levels are left out. Its PAW file is pslibrary's, regenerated with an added f projector that was set by agreement with VASP.", "Holding 4f in the core leaves false steps in formation energy from one lanthanide to the next. In our tests against measurement, and relative to La₂O₃, the sesquioxides in plain r²SCAN are bound too weakly by 0.4 eV for each Pr, 0.25 for Nd and 0.1 for Sm, and too strongly by up to 0.1 for Tb to Er and 0.2 for Tm. Gd's and Lu's, with 4f in the valence, are 0.15 and 0.2 too weak on that scale. The steps are smaller in alloys. The energy above the hull mostly cancels these steps. A frozen 4f shell overstates the lanthanides' contraction. In our r²SCAN tests against measured cells, insulators' volumes were typically 2% too large with Pr or Nd and 1 to 2% too small with Dy to Tm, against 0.5% too large with Y, La or Lu.", "The gap in r²SCAN+rVV10 is usually too narrow, but the 4f levels that are left out, above all Pr's and Tb's, can really lie inside a wide gap, and make the real one narrower still."], "values": {"formation_energy_eV_per_atom": -1.091, "energy_above_hull_meV_per_atom": 126, "band_gap_eV": 4.77, "gap_is_direct": false, "least_direct_gap_eV": 4.78, "density_g_per_cm3": 2.74, "volume_Å3_per_atom": 9.49, "magnetic_order_without_4f_moments": "none", "covalent_groups_of_non_metals_per_formula_unit": {"C8H5O8": 1, "H2O": 1}, "dimensions_of_bonding": 3, "is_polar": false, "nearest_neighbours_Å": {"H–O": 0.98, "H–C": 1.09, "C–O": 1.23, "Nd–O": 2.38}, "neighbours": {"Nd": "9 O at 2.38 to 2.73 Å", "H1, H3, H4 and H5": "1 C at 1.09 to 1.10 Å", "H2": "1 O at 1.04 Å, facing 1 O at 1.45 Å (O–H···O 170°)", "H6 and H7": "1 O at 0.98 Å, facing 1 O at 1.77 to 1.78 Å (O–H···O 160 to 174°)", "C1, C3, C5 and C8": "2 O at 1.23 to 1.30 Å (120 to 126° apart) and 1 C at 1.50 to 1.51 Å", "C2, C4, C6 and C7": "1 H at 1.09 to 1.10 Å and 3 C at 1.50 to 1.57 Å", "O1, O4, O5 and O6": "1 C at 1.23 to 1.27 Å and 1 Nd at 2.38 to 2.50 Å", "O2 and O7": "1 C at 1.26 to 1.27 Å and 2 Nd at 2.45 to 2.73 Å", "O3": "1 H at 1.04 Å and 1 C at 1.30 Å", "O8": "1 C at 1.26 Å", "O9": "2 H at 0.98 Å (103° apart) and 1 Nd at 2.44 Å"}, "shortest_distances_of_other_pairs_Å": {"Nd–C": 3.01}, "lowest_mixture_of_other_formulas": [{"formula": "H2O", "space_group": "R-3", "share_of_atoms": 0.42, "formation_energy_eV_per_atom": -1.067, "structure_is_from": "the Materials Project"}, {"formula": "Nd2(CO3)3", "space_group": "I2_13", "share_of_atoms": 0.28, "formation_energy_eV_per_atom": -2.448, "structure_is_by_analogy": true}, {"formula": "C", "share_of_atoms": 0.24}, {"formula": "CO2", "space_group": "Pa-3", "share_of_atoms": 0.06, "formation_energy_eV_per_atom": -1.384, "structure_is_from": "the Materials Project"}], "energy_above_that_mixture_meV_per_atom": 126}, "structure": {"cell": {"a": 7.014, "b": 7.972, "c": 9.227, "alpha": 67.77, "beta": 86.26, "gamma": 83.59}, "sites": [["Nd", "2i", 0.2463, 0.0058, 0.3669], ["H", "2i", 0.0445, 0.6765, 0.2444], ["H", "2i", 0.2355, 0.6988, 0.038], ["H", "2i", 0.253, 0.4578, 0.9045], ["H", "2i", 0.3307, 0.0879, 0.8633], ["H", "2i", 0.3571, 0.4457, 0.5848], ["H", "2i", 0.4205, 0.7712, 0.7249], ["H", "2i", 0.422, 0.358, 0.1704], ["C", "2i", 0.0331, 0.1964, 0.9981], ["C", "2i", 0.0818, 0.2897, 0.8274], ["C", "2i", 0.1126, 0.6455, 0.7027], ["C", "2i", 0.2001, 0.4557, 0.7961], ["C", "2i", 0.2353, 0.1257, 0.6405], ["C", "2i", 0.2558, 0.1968, 0.7667], ["C", "2i", 0.3585, 0.3748, 0.712], ["C", "2i", 0.4383, 0.6578, 0.234], ["O", "2i", 0.0624, 0.3122, 0.2822], ["O", "2i", 0.0754, 0.0967, 0.6047], ["O", "2i", 0.1401, 0.7773, 0.9506], ["O", "2i", 0.1587, 0.102, 0.0896], ["O", "2i", 0.2319, 0.7511, 0.6148], ["O", "2i", 0.3232, 0.7563, 0.2853], ["O", "2i", 0.388, 0.0993, 0.5668], ["O", "2i", 0.3939, 0.5933, 0.1367], ["O", "2i", 0.4678, 0.2288, 0.2166]], "relaxed_in": "r²SCAN+rVV10", "before_relaxation": {"source": "a measured one from the Crystallography Open Database", "space_group": "P-1", "cell": {"a": 7.09, "b": 8.098, "c": 9.263, "alpha": 67.36, "beta": 86.13, "gamma": 82.73}, "sites": [["Nd", "2i", 0.244, 0.0085, 0.3654], ["H", "2i", 0.0329, 0.6739, 0.2458], ["H", "2i", 0.2094, 0.7069, 0.0333], ["H", "2i", 0.2462, 0.4504, 0.8872], ["H", "2i", 0.3158, 0.1012, 0.8561], ["H", "2i", 0.3521, 0.4285, 0.5945], ["H", "2i", 0.4391, 0.7847, 0.7315], ["H", "2i", 0.4915, 0.2208, 0.1281], ["C", "2i", 0.0305, 0.2061, 0.9932], ["C", "2i", 0.0777, 0.2945, 0.8213], ["C", "2i", 0.116, 0.6454, 0.6929], ["C", "2i", 0.1995, 0.4551, 0.7884], ["C", "2i", 0.2311, 0.1218, 0.642], ["C", "2i", 0.2513, 0.1946, 0.7655], ["C", "2i", 0.3555, 0.3675, 0.7086], ["C", "2i", 0.444, 0.6675, 0.2338], ["O", "2i", 0.0569, 0.3088, 0.2908], ["O", "2i", 0.0733, 0.0872, 0.6117], ["O", "2i", 0.1421, 0.7658, 0.9581], ["O", "2i", 0.154, 0.1162, 0.0861], ["O", "2i", 0.2349, 0.7463, 0.6051], ["O", "2i", 0.3309, 0.7757, 0.2731], ["O", "2i", 0.3813, 0.0954, 0.5672], ["O", "2i", 0.3989, 0.5945, 0.1459], ["O", "2i", 0.4594, 0.2315, 0.216]]}}, "measured": ["The calculation began from the structure of COD 7234018 (Wang et al., CrystEngComm, 2019, doi:10.1039/C9CE01337G)."], "notes_on_the_results": {"notes": ["DFT reaches this structure both by itself and after a learned potential has taken the relaxation's first steps. No distortion of lower symmetry was looked for, except any that an order of spins or orbitals brings, so the crystal may be unstable against one.", "Through its 9 O, Nd shares edges with 2 Nd. That count leaves out C.", "No moments survive from a start with parallel spins.", "The band gap is indirect, from Γ to the zone-boundary point k = (0, 0, 0.5). The least direct gap lies at the zone-boundary point k = (0, 0, 0.5). Here k is in the reciprocal axes of the conventional cell."]}, "run_times": {"relaxation_and_ground_state": ["The learned potential PET-OMat, first guess at the structure, which DFT may not use (50 atoms): 16 s on 4 vCPUs (Intel Xeon).", "Our DFT code, r²SCAN+rVV10 single point, 3 runs (50 atoms): from 14 s (24 k-points, spin-polarised) to 22 s (96 k-points) on 16 vCPUs (AMD EPYC), summing to 52 s.", "Our DFT code, r²SCAN+rVV10 relaxation, 2 runs (50 atoms): 21 s (18 k-points, 13 steps) and 46 s (24 k-points, 18 steps) on 16 vCPUs (AMD EPYC).", "Our DFT code, r²SCAN+rVV10 single point with band energies, 2 runs (50 atoms, 24 k-points): 13 s (bands at 15 k-points) and 25 s (bands at 106 k-points) on 16 vCPUs (AMD EPYC).", "Together these used 43 vCPU-minutes."]}}